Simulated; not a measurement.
{"material": "amorphous Zn₄₀B₃₇Si₂₃ oxide", "family": "silicate glasses and oxynitrides", "design": {"base": "B", "second": "Si", "second_percent": 23, "third": "Zn", "third_percent": 40, "fourth": null, "fourth_percent": 0, "nitrogen": 0}, "nominal_atomic_percent": {"B": 15.32, "O": 58.59, "Si": 9.52, "Zn": 16.56}, "method": "One cell of this glass, which learned potentials quenched from the melt and DFT then relaxed. One cell's values scatter about the glass's. Springs kept the hot anions from pairing. So fast a quench leaves more disorder than a real glass has, and the composition may really crystallise or unmix. VASP then calculated the cells in r²SCAN+rVV10 at one k-point, without spin. A cell counts as relaxed if no force is over 0.15 eV/Å. A learned potential proposes how the ions follow a strain or a field, and directions in which it slides are pinned. That can leave one cell's modulus a fifth too high. The moduli are Voigt's averages, an upper bound. Neighbours are counted within 1.32 times the cation's usual distance to its three nearest anions, and their means are over the cations. The mean bond length averages each kind of bond's median. The formation energy is from the elements' crystals and molecules, whose runs had their own cutoff and k-meshes, with no correction. The electrons' responses are plain r²SCAN's. The spectrum is of independent electrons on a finer mesh, with the empty bands raised by HSE06's shift. Tauc's line is fitted where α is 30,000 to 200,000 per cm, and no gap is given where it ends well below the cells' lowest transitions. The index is at 633 nm, from ε∞ in a finite field, with that spectrum's dispersion.", "check_against_measurements": {"summary": "Against measurements on dense films and bulk glasses of oxides and oxynitrides, this method's mean error, and its root-mean-square error in a change, were: density 1% low and 5% (45 cases); Young's modulus 18% low and 21% (29 cases); index 1% high and 3% (34 cases); dielectric constant κ 3% low and 37% (76 cases); Tauc gap 13% low and 23% (31 cases, and 1 with no value). Over amorphous materials of all sorts, they were 1% high and 2% for 50 bond lengths, and 1% high and 13% for 53 coordination numbers. No formation energy or thermal conductivity was compared.", "properties": {"density": {"bar": "met", "least_change_taken_as_resolved": "12%"}, "Young's modulus": {"bar": "missed, with an error in a change of 21% (23% among films), against a bar of 11% and 64% for predicting no change", "least_change_taken_as_resolved": "26%"}, "refractive index": {"bar": "missed, with an error in a change of 4.1% among films, against a bar of 3.5% and 19% for predicting no change", "least_change_taken_as_resolved": "7%"}, "dielectric constant κ": {"bar": "missed, with an error in a change of 37% (45% among films), against a bar of 15% and 90% for predicting no change", "least_change_taken_as_resolved": "57%"}, "Tauc gap": {"bar": "missed, with an error in a change of 23%, against a bar of 9% and 39% for predicting no change", "least_change_taken_as_resolved": "26%"}, "mean bond length": {"bar": "missed, with an error in a change of 2.7% among films, against a bar of 2% and 22% for predicting no change", "least_change_taken_as_resolved": "4%"}, "mean coordination number": {"bar": "missed, with an error in a change of 13% (15% among films), against a bar of 10% and 69% for predicting no change", "least_change_taken_as_resolved": "17%"}}}, "atoms_in_the_cell": {"B": 16, "O": 61, "Si": 10, "Zn": 17}, "density_g_per_cm3": 3.245, "youngs_modulus_gpa": 55.191, "mean_coordination": 3.721, "mean_bond_length_angstrom": 1.696, "formation_energy_ev_per_atom": -2.331, "bulk_modulus_gpa": 47.568, "shear_modulus_gpa": 21.119, "failures": [], "structure_from_the_learned_potential": {"cubic_cell_side_angstrom": 10.933, "positions_angstrom": {"B": [[4.12, 2.939, 4.151], [0.396, 4.083, 5.125], [9.882, 8.534, 2.026], [10.685, 7.765, 6.244], [9.984, 7.579, 9.755], [7.294, 1.308, 8.895], [2.746, 3.141, 8.824], [3.67, 10.165, 1.665], [4.3, 9.514, 6.095], [2.338, 3.061, 0.373], [1.268, 0.385, 7.536], [0.047, 10.382, 3.034], [2.902, 7.647, 5.131], [9.051, 3.345, 1.636], [5.394, 7.353, 6.814], [8.654, 4.166, 8.201]], "O": [[1.597, 2.37, 1.316], [0.088, 6.551, 6.617], [5.958, 6.715, 5.813], [2.663, 0.067, 0.76], [9.967, 4.205, 1.039], [9.73, 7.316, 2.617], [5.079, 8.01, 3.14], [3.214, 8.99, 5.359], [2.733, 2.454, 10.132], [3.048, 8.868, 1.695], [8.818, 5.692, 4.53], [5.264, 4.218, 0.671], [4.02, 5.833, 10.045], [3.797, 6.278, 1.712], [7.564, 7.914, 3.782], [4.821, 10.844, 9.356], [2.092, 10.567, 8.322], [9.225, 0.954, 6.325], [5.076, 2.551, 3.26], [3.356, 2.308, 7.886], [2.602, 4.318, 0.734], [1.31, 4.085, 6.138], [0.081, 9.257, 2.272], [0.218, 8.968, 6.769], [2.84, 6.678, 6.032], [9.424, 3.015, 8.07], [0.005, 0.545, 0.367], [10.055, 3.602, 5.298], [3.843, 10.764, 2.959], [1.068, 0.365, 2.86], [2.12, 4.27, 8.684], [10.447, 8.849, 9.53], [4.507, 8.378, 10.069], [9.672, 2.499, 2.533], [1.397, 0.603, 6.185], [0.174, 0.957, 8.21], [8.64, 0.685, 8.916], [7.373, 3.573, 5.24], [9.771, 8.063, 5.204], [6.93, 9.379, 10.431], [8.677, 7.355, 10.276], [5.06, 6.767, 8.003], [4.361, 10.878, 6.043], [9.984, 10.643, 3.903], [8.139, 4.494, 9.417], [4.185, 4.203, 4.705], [5.174, 8.752, 6.76], [7.134, 0.69, 4.158], [6.865, 7.365, 1.289], [2.639, 7.275, 3.801], [8.515, 4.963, 7.107], [3.105, 2.117, 4.552], [10.723, 6.476, 9.562], [8.944, 9.104, 1.175], [0.89, 4.522, 3.912], [6.712, 1.414, 7.636], [6.323, 5.612, 3.196], [6.794, 1.776, 10.003], [7.731, 3.358, 1.396], [2.473, 7.394, 8.639], [4.951, 10.221, 0.982]], "Si": [[6.435, 7.178, 2.88], [5.313, 9.728, 10.417], [7.773, 8.275, 0.335], [1.273, 0.729, 1.27], [3.619, 7.65, 2.535], [3.986, 7.159, 9.142], [3.988, 5.187, 0.549], [8.982, 7.218, 4.089], [8.701, 4.459, 5.561], [9.619, 1.452, 7.799]], "Zn": [[6.816, 3.569, 10.565], [2.317, 2.481, 6.262], [1.513, 5.824, 7.701], [9.813, 10.533, 10.188], [10.362, 10.396, 5.766], [9.64, 5.208, 10.431], [5.503, 0.594, 3.295], [1.21, 8.774, 8.462], [2.844, 0.156, 4.6], [2.553, 5.209, 4.806], [4.827, 0.892, 7.666], [7.334, 1.615, 5.81], [3.015, 0.435, 9.818], [5.915, 5.017, 5.088], [0.423, 3.665, 2.331], [6.161, 3.884, 2.403], [8.754, 1.174, 3.439]]}}, "structure_relaxed_by_dft": {"cubic_cell_side_angstrom": 10.915, "positions_angstrom": {"B": [[4.055, 2.988, 4.198], [0.376, 4.088, 5.169], [9.868, 8.475, 1.961], [10.709, 7.731, 6.178], [9.979, 7.47, 9.672], [7.315, 1.259, 8.953], [2.702, 3.113, 8.856], [3.738, 10.185, 1.583], [4.267, 9.631, 6.016], [2.357, 3.043, 0.402], [1.276, 0.374, 7.541], [0.059, 10.327, 3.018], [2.875, 7.804, 5.012], [9.075, 3.353, 1.693], [5.287, 7.4, 6.726], [8.614, 4.125, 8.225]], "O": [[1.569, 2.363, 1.318], [0.085, 6.515, 6.6], [5.923, 6.795, 5.738], [2.702, 0.114, 0.714], [9.972, 4.243, 1.101], [9.692, 7.238, 2.514], [5.074, 8.028, 3.106], [3.183, 9.168, 5.22], [2.795, 2.432, 10.157], [3.083, 8.901, 1.606], [8.8, 5.68, 4.532], [5.281, 4.194, 0.711], [4.061, 5.733, 9.977], [3.812, 6.313, 1.642], [7.594, 7.913, 3.748], [4.845, 10.769, 9.226], [2.122, 10.52, 8.287], [9.248, 0.96, 6.36], [5.049, 2.602, 3.344], [3.337, 2.336, 7.881], [2.626, 4.3, 0.773], [1.252, 4.071, 6.222], [0.066, 9.198, 2.264], [0.234, 8.938, 6.72], [2.86, 6.91, 5.98], [9.427, 2.997, 8.139], [0.008, 0.475, 0.393], [10.017, 3.582, 5.304], [3.916, 10.804, 2.864], [1.126, 0.295, 2.848], [1.974, 4.186, 8.776], [10.451, 8.733, 9.474], [4.484, 8.311, 9.987], [9.72, 2.513, 2.579], [1.359, 0.608, 6.188], [0.21, 0.947, 8.259], [8.655, 0.627, 8.933], [7.327, 3.593, 5.262], [9.889, 8.015, 5.064], [6.936, 9.263, 10.297], [8.69, 7.236, 10.26], [4.943, 6.75, 7.885], [4.398, 0.078, 5.969], [9.992, 10.627, 3.888], [8.038, 4.437, 9.422], [4.126, 4.221, 4.829], [5.054, 8.8, 6.711], [7.162, 0.721, 4.198], [6.858, 7.338, 1.278], [2.596, 7.385, 3.708], [8.511, 4.926, 7.128], [2.993, 2.174, 4.503], [10.652, 6.315, 9.453], [8.951, 9.061, 1.082], [0.907, 4.569, 3.987], [6.742, 1.486, 7.698], [6.297, 5.621, 3.215], [6.815, 1.645, 10.099], [7.75, 3.34, 1.45], [2.377, 7.274, 8.722], [4.994, 10.197, 0.865]], "Si": [[6.428, 7.183, 2.881], [5.325, 9.653, 10.297], [7.763, 8.204, 0.285], [1.297, 0.712, 1.257], [3.618, 7.681, 2.468], [3.934, 7.076, 9.095], [4.012, 5.166, 0.539], [9.005, 7.179, 4.023], [8.674, 4.454, 5.567], [9.634, 1.437, 7.846]], "Zn": [[6.777, 3.459, 10.6], [2.267, 2.461, 6.263], [1.171, 5.746, 8.012], [9.818, 10.416, 10.193], [10.411, 10.42, 5.747], [9.485, 5.182, 10.487], [5.527, 0.65, 3.357], [1.262, 8.73, 8.367], [2.802, 0.212, 4.441], [2.517, 5.278, 5.082], [4.85, 0.968, 7.63], [7.36, 1.632, 5.856], [3.072, 0.419, 9.765], [5.864, 5.05, 5.123], [0.478, 3.712, 2.39], [6.181, 3.877, 2.462], [8.78, 1.201, 3.476]]}}, "run_times": ["melt and quench on the learned potential PET-MAD-S 1.6 (with VASP's single points, to correct its pressure), 6 runs (97 to 104 atoms): 1,607 to 5,132 s each on 16 vCPUs (AMD EPYC, Intel Xeon).", "r²SCAN+rVV10 relaxation in VASP, 6 runs (97 to 104 atoms): 497 to 4,247 s each on 16 vCPUs (AMD EPYC, Intel Xeon).", "r²SCAN response to a field in VASP, 4 runs (97 to 104 atoms): 993 to 2,735 s each on 16 vCPUs (AMD EPYC, Intel Xeon).", "r²SCAN+rVV10 force constants in VASP, 4 runs (97 to 104 atoms): 1,010 to 1,714 s each on 16 vCPUs (AMD EPYC, Intel Xeon).", "r²SCAN+rVV10 elastic constants in VASP, 6 runs (97 to 104 atoms): 2,167 to 3,738 s each on 16 vCPUs (AMD EPYC, Intel Xeon).", "HSE06 levels in VASP, 4 runs (97 to 104 atoms): 128 to 202 s each on 16 vCPUs (AMD EPYC, Intel Xeon).", "r²SCAN optical spectrum in VASP, 4 runs (97 to 104 atoms): 934 to 1,706 s each on 16 vCPUs (AMD EPYC).", "r²SCAN response to a field in VASP (again, by damped steps, as the Born charges had missed their sum rule) (104 atoms): 2,306 s on 16 vCPUs (Intel Xeon)."]}